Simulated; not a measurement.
{"subject": "Zn₂SnO₄ with F on 6.25% of the O sites (3.1×10²¹ cm⁻³)", "series": ["Dopants on 6.25% of the O sites of Zn₂SnO₄ (3.1×10²¹ cm⁻³)", "F on O in Zn₂SnO₄"], "host": {"name": "Zn₂SnO₄", "space_group": "P4_122", "conventional_vectors_ang": {"a": [6.133, 0.0, 0.0], "b": [0.0, 6.133, 0.0], "c": [0.0, 0.0, 8.615]}, "about": "Its lattice was relaxed beforehand in our DFT code, with r²SCAN. It's an inverse spinel with its octahedral Zn and Sn ordered.", "conduction_edge_at": "Γ", "valence_edge_at": "0.56 of the way from Γ to Z"}, "cell": {"about": "One neutral dopant in a periodic cell with the undoped lattice, so the dopants form an ordered array, all of them substitutional, with no pairs, clusters or compensating defects. It doesn't show whether so much can be dissolved, or how much of it would be active in a real sample. In particular, one neutral dopant can't form a negative DX centre by taking another's electron.", "formula": "Zn8Sn4O15F", "nearest_dopants_apart_ang": 6.1, "vectors_ang": [[6.133, 0.0, 0.0], [0.0, 6.133, 0.0], [0.0, 0.0, 8.615]]}, "structure": {"method": "r²SCAN in VASP 6.6.1 (our patched build), on a k-mesh of 4×4×4, shifted off Γ, with our own optimiser. PBEsol first relaxed 12 starts with no symmetry in a cell of 56 atoms: the dopant on each of the 2 distinct sites, and on the best one or two, with its neighbours moved out or in, with a bond broken in either of two ways, and shaken. r²SCAN then relaxed the lowest few there, each with the symmetry that it nearly had, and the best once more with no symmetry and a bond stretched. The lowest, and up to three others that might be lower at this concentration, were then relaxed in this cell. A form with less symmetry is taken only if it's lower by about 0.03 eV. In r²SCAN, a dopant whose valence differs from the replaced atom's began with a moment, and unless one is given lost it, or was lower without it. A hybrid's own relaxation, which wasn't run, might trap a carrier that this leaves free.", "site": "O 8d, beside 3 Zn and 1 Sn", "point_group": "1", "keeps_the_site's_symmetry": true, "dopant's_move_ang": 0.15, "bonds_ang": ["Zn 2.100", "Sn 2.179", "Zn 2.241", "Zn 2.359"], "the_replaced_atom's_bonds_ang": ["Zn 1.973", "Sn 2.035", "Zn 2.049", "Zn 2.109"], "atoms_near_the_dopant_ang": ["F 0.000 0.000 0.000", "Zn -1.727 -0.008 -1.194", "Sn 1.532 1.549 0.064", "Zn 1.542 -1.625 0.069", "Zn 0.109 -0.212 2.347", "O 2.928 -0.018 0.121", "O 1.590 1.312 2.118", "O -1.480 1.332 2.259", "O 0.134 3.018 -0.010", "O 1.615 -1.608 -2.007", "O 1.622 1.631 -2.009", "O 1.619 -1.519 2.113"], "other_forms": [{"energy_over_it_eV": 0.23, "site": "O 8d, beside 2 Zn and 2 Sn", "point_group": "1", "keeps_the_site's_symmetry": true, "dopant's_move_ang": 0.16, "bonds_ang": ["Zn 2.129", "Sn 2.241", "Sn 2.309", "Zn 2.427"]}], "notes": ["Another site or form lies close, and the other methods might prefer it."]}, "lattice_strain": {"method": "r²SCAN in VASP 6.6.1 (our patched build): the doped cell's stress, less the undoped cell's and corrected for the plane waves' cutoff and the forces left on its atoms, over the host's stiffness. This is the strain that would free the cell, to first order, averaged over the dopant's orientations. It includes the free carriers' own effect. The bands below are at the undoped lattice, and the gap's further change is the undoped host's under this strain, in r²SCAN.", "known_error": "Against measured lattices, for 17 dopants in Si, Ge, diamond, GaAs, GaSb and two oxides, the median error in the strain over the dopants' density was 0.25 Å³, or 9%, with every sign right, which passed our check. In those oxides, Nb's in SrTiO₃ was 1% too large, and Sn's in In₂O₃ 37% too small. It has no layered host.", "mean_linear_strain_percent": 0.733, "by_axis_percent": {"across c": 0.65, "along c": 0.897}, "linear_strain_over_the_dopants'_density_ang3": 2.37, "gap's_further_change_eV": -0.096}, "bands": {"method": "Each method is a self-consistent run in VASP 6.6.1 (our patched build) on the structure above, with a Gaussian smearing of 0.08 eV and no spin–orbit coupling. Our own script unfolds its orbitals by projecting them on the host's Bloch states. A doped cell's band edge is where most of the weight of the host's edge state has gone, so the dopant's own states may lie in the gap beyond it. Where the dopant splits degenerate states, an edge or valley is the mean of those that fold onto one k-point of the cell. Changes are from the same cell with no dopant, and an edge's own shift is against the mean potential at the cores of the host's atoms beyond the dopant's neighbours. A share on an atom is that of the weight within all the atoms' spheres. Carriers count as free where over half of their orbital (or 35%, if that gives a whole number of them) lies on the host's few states nearest the edge, or nearly all on its nearest dozen, and the edge itself holds some. Two filled orbitals that share one such state evenly count as one. The plane waves reach 430 eV, with the PAW files F, O_GW, Sn_d and Zn_GW. The undoped host's Fermi surface for that many carriers comes from fine k-meshes of its primitive cell, in the same method, at 0 K, and gives the rigid bands' values. The unfolded band's shift and slope at one pair of k-points then give the values with the dopant, and those with the same carriers in a uniform background in its place. Those points lie away from the array's Bragg planes, on HSE06's surface for the nearest of 0.5, 1, 2 or 3 carriers in the cell. An ordered array also slows an orbital just by mixing in the host's states that it folds nearby, as a random alloy wouldn't. So the slope is divided by that which the same mixture of up to 14 of the nearest would have in the rigid bands. The Fermi level and the edges keep the array's repulsion between those states, except among nearly level ones, whose mean is taken. The optical mass is ne²/ε₀ωp², with ωp unscreened, so a measured plasma edge lies lower by about √ε∞. It has no enhancement by phonons. None of these functionals has the carriers' dynamical screening, which narrows a real doped crystal's gap, and only the hybrid has part of their exchange. The absorption edge is the lowest vertical transition that the carriers don't block, whether or not it's allowed, with no excitons or band tails. The band that holds no carriers is taken to shift as its edge does.", "known_error": "The masses missed our check against measured plasma energies: for 10 pairs of host and dopant, HSE06's median error was 32%, and the meta-GGAs' 19 to 34%. In HSE06, Mo in In₂O₃ got no mass, and counts as a miss. P in Ge was within 1%, Sn in In₂O₃ about 10% too light, C in GaAs 45% too heavy, and Nb in SrTiO₃ 65% too light. Two labs' masses for Al in ZnO themselves differ by a factor of 1.8. The rise of the absorption edge, or of the Fermi level over the valence edge, missed our check: for 10 donors in oxides and GaN, HSE06's was always above the measured one, by a median of 0.24 eV, or 82%, and the meta-GGAs' by 0.23 to 0.29 eV. It had the right order in 39 of the 41 pairs of one lab's samples that differ by over 0.05 eV. The gap's narrowing by carriers missed our check: for Si in β-Ga₂O₃ and Zn in GaAs, HSE06 gave only about 12% of that inferred from measurements, and the meta-GGAs about 5%. In our tests on F in ZnO and Al in Si, a cutoff of 620 eV with finer grids moved the meta-GGAs' change of gap, Fermi level and mass by at most 1%. For Al in 54 atoms of Si, a finer k-mesh moved HSE06's by 3%, 1% and under 1%. The array's shape matters. For 147 dopants in two shapes of cell, scaled to one concentration, r²SCAN's change of gap differed by a median of 0.012 eV (28% of it), and for one in ten by over 0.04 eV, or more than its own size. Between two shapes of cell, for 120 donors and acceptors in r²SCAN, the dopant's effect on the Fermi level differed by a median of 0.006 eV (2% of its depth), and for one in ten by over 0.04 eV (9%). Its effect on the mass differed by under 4% of the mass for nine in ten. ", "HSE06, a screened hybrid": {"k_mesh": "3×3×3, through Γ", "spin": "It was run without spin.", "outcome": "Each dopant gives 1 free electron to the host's conduction band, or 3.1×10²¹ cm⁻³.", "undoped_gap_eV": 3.228, "gap_change_eV": -0.457, "conduction_edge": {"shift_eV": -0.492, "weight_kept_percent": 98, "on_the_dopant_percent": 1.7}, "valence_edge": {"shift_eV": -0.035, "weight_kept_percent": 82, "on_the_dopant_percent": 0.0, "split_between": [{"shift_eV": -0.046, "weight_percent": 44}, {"shift_eV": 0.052, "weight_percent": 30}]}, "free_electrons": {"with_the_dopant": {"fermi_level_above_the_conduction_edge_eV": 1.947, "fermi_level_above_the_valence_edge_eV": 4.718, "absorption_edge's_rise_eV": 1.487, "optical_mass_in_electron_masses": 0.56, "unscreened_plasma_energy_eV": 2.76}, "undoped_in_a_uniform_background": {"gap_change_eV": -0.291, "fermi_level_above_the_conduction_edge_eV": 2.056, "absorption_edge's_rise_eV": 1.761, "optical_mass_in_electron_masses": 0.533, "unscreened_plasma_energy_eV": 2.83}, "undoped_with_rigid_bands": {"fermi_level_above_the_conduction_edge_eV": 1.938, "absorption_edge's_rise_eV": 1.935, "optical_mass_in_electron_masses": 0.56, "optical_mass_by_axis": {"across c": 0.571, "along c": 0.54}, "unscreened_plasma_energy_eV": 2.76, "states_at_the_fermi_level_per_eV_cm3": 3.4e+21}}, "band_at_the_fermi_surface": {"slope_over_the_undoped_band's": 1.0, "with_only_the_seven_nearest_put_down_to_the_array": 1.0, "with_the_array's_own_slowing": 0.97, "weight_kept_percent": 93, "on_the_dopant_percent": 3.4, "mostly_in_its_shell": "p", "on_the_replaced_atom_when_undoped_percent": 3.4}, "notes": ["The dopant's effect on the Fermi level's depth is uncertain. Against the uniform background it's -0.11 eV by the sampled k-points, but -0.07 eV by the two cells' own k-meshes, of a depth of 1.95 eV."]}, "r²SCAN, a meta-GGA": {"k_mesh": "6×6×6, shifted off Γ", "spin": "It was run without spin.", "outcome": "Each dopant gives 1 free electron to the host's conduction band, or 3.1×10²¹ cm⁻³.", "undoped_gap_eV": 2.006, "gap_change_eV": -0.21, "conduction_edge": {"shift_eV": -0.25, "weight_kept_percent": 98, "on_the_dopant_percent": 1.6}, "valence_edge": {"shift_eV": -0.04, "weight_kept_percent": 83, "on_the_dopant_percent": 0.1, "split_between": [{"shift_eV": -0.053, "weight_percent": 43}, {"shift_eV": 0.053, "weight_percent": 32}]}, "free_electrons": {"with_the_dopant": {"fermi_level_above_the_conduction_edge_eV": 1.84, "fermi_level_above_the_valence_edge_eV": 3.635, "absorption_edge's_rise_eV": 1.621, "optical_mass_in_electron_masses": 0.608, "unscreened_plasma_energy_eV": 2.64}, "undoped_in_a_uniform_background": {"gap_change_eV": -0.042, "fermi_level_above_the_conduction_edge_eV": 1.935, "absorption_edge's_rise_eV": 1.885, "optical_mass_in_electron_masses": 0.578, "unscreened_plasma_energy_eV": 2.71}, "undoped_with_rigid_bands": {"fermi_level_above_the_conduction_edge_eV": 1.912, "absorption_edge's_rise_eV": 1.904, "optical_mass_in_electron_masses": 0.584, "optical_mass_by_axis": {"across c": 0.594, "along c": 0.564}, "unscreened_plasma_energy_eV": 2.7, "states_at_the_fermi_level_per_eV_cm3": 3.6e+21}, "rigid_bands'_change_with_spin_orbit_coupling": {"fermi_level's_depth_eV": -0.001, "optical_mass_percent": 0}}, "band_at_the_fermi_surface": {"slope_over_the_undoped_band's": 0.96, "with_only_the_seven_nearest_put_down_to_the_array": 0.96, "with_the_array's_own_slowing": 0.93, "weight_kept_percent": 93, "on_the_dopant_percent": 3.4, "mostly_in_its_shell": "p", "on_the_replaced_atom_when_undoped_percent": 3.6}, "notes": ["The dopant's effect on the Fermi level's depth is uncertain, as another method's note shows."]}, "TASK, a meta-GGA made for band gaps": {"k_mesh": "6×6×6, shifted off Γ", "spin": "It was run without spin.", "outcome": "Each dopant gives 1 free electron to the host's conduction band, or 3.1×10²¹ cm⁻³.", "undoped_gap_eV": 2.893, "gap_change_eV": -0.268, "conduction_edge": {"shift_eV": -0.313, "weight_kept_percent": 98, "on_the_dopant_percent": 1.7}, "valence_edge": {"shift_eV": -0.046, "weight_kept_percent": 83, "on_the_dopant_percent": 0.0, "split_between": [{"shift_eV": -0.063, "weight_percent": 42}, {"shift_eV": 0.045, "weight_percent": 33}]}, "free_electrons": {"with_the_dopant": {"fermi_level_above_the_conduction_edge_eV": 1.724, "fermi_level_above_the_valence_edge_eV": 4.35, "absorption_edge's_rise_eV": 1.446, "optical_mass_in_electron_masses": 0.638, "unscreened_plasma_energy_eV": 2.58}, "undoped_in_a_uniform_background": {"gap_change_eV": -0.104, "fermi_level_above_the_conduction_edge_eV": 1.843, "absorption_edge's_rise_eV": 1.728, "optical_mass_in_electron_masses": 0.598, "unscreened_plasma_energy_eV": 2.67}, "undoped_with_rigid_bands": {"fermi_level_above_the_conduction_edge_eV": 1.801, "absorption_edge's_rise_eV": 1.791, "optical_mass_in_electron_masses": 0.612, "optical_mass_by_axis": {"across c": 0.628, "along c": 0.583}, "unscreened_plasma_energy_eV": 2.64, "states_at_the_fermi_level_per_eV_cm3": 3.8e+21}}, "band_at_the_fermi_surface": {"slope_over_the_undoped_band's": 0.96, "with_only_the_seven_nearest_put_down_to_the_array": 0.96, "with_the_array's_own_slowing": 0.92, "weight_kept_percent": 92, "on_the_dopant_percent": 3.3, "mostly_in_its_shell": "p", "on_the_replaced_atom_when_undoped_percent": 3.4}, "notes": ["The dopant's effect on the Fermi level's depth is uncertain. Against the uniform background it's -0.12 eV by the sampled k-points, but -0.09 eV by the two cells' own k-meshes, of a depth of 1.72 eV."]}, "LAK, a meta-GGA made for gaps and bonding": {"k_mesh": "6×6×6, shifted off Γ", "spin": "It was run without spin.", "outcome": "Each dopant gives 1 free electron to the host's conduction band, or 3.1×10²¹ cm⁻³.", "undoped_gap_eV": 2.266, "gap_change_eV": -0.214, "conduction_edge": {"shift_eV": -0.25, "weight_kept_percent": 98, "on_the_dopant_percent": 1.6}, "valence_edge": {"shift_eV": -0.036, "weight_kept_percent": 83, "on_the_dopant_percent": 0.0, "split_between": [{"shift_eV": -0.051, "weight_percent": 43}, {"shift_eV": 0.054, "weight_percent": 32}]}, "free_electrons": {"with_the_dopant": {"fermi_level_above_the_conduction_edge_eV": 1.829, "fermi_level_above_the_valence_edge_eV": 3.88, "absorption_edge's_rise_eV": 1.609, "optical_mass_in_electron_masses": 0.591, "unscreened_plasma_energy_eV": 2.68}, "undoped_in_a_uniform_background": {"gap_change_eV": -0.02, "fermi_level_above_the_conduction_edge_eV": 1.916, "absorption_edge's_rise_eV": 1.891, "optical_mass_in_electron_masses": 0.564, "unscreened_plasma_energy_eV": 2.75}, "undoped_with_rigid_bands": {"fermi_level_above_the_conduction_edge_eV": 1.902, "absorption_edge's_rise_eV": 1.896, "optical_mass_in_electron_masses": 0.568, "optical_mass_by_axis": {"across c": 0.577, "along c": 0.55}, "unscreened_plasma_energy_eV": 2.74, "states_at_the_fermi_level_per_eV_cm3": 3.5e+21}}, "band_at_the_fermi_surface": {"slope_over_the_undoped_band's": 0.96, "with_only_the_seven_nearest_put_down_to_the_array": 0.96, "with_the_array's_own_slowing": 0.93, "weight_kept_percent": 94, "on_the_dopant_percent": 3.3, "mostly_in_its_shell": "p", "on_the_replaced_atom_when_undoped_percent": 3.4}, "notes": ["The dopant's effect on the Fermi level's depth is uncertain, as another method's note shows."]}, "agreement": "The methods agree on the number of free carriers. At the undoped lattice the gap narrows in HSE06, r²SCAN, TASK and LAK. Against the rigid bands', the optical mass changes by no more than 8% in HSE06, r²SCAN, TASK and LAK."}, "run_times": ["PBEsol relaxation of a doped cell in VASP, 12 runs (56 atoms): 309 to 647 s each on 8 vCPUs (AMD EPYC, Intel Xeon).", "r²SCAN relaxation of a doped cell in VASP, 3 runs (56 atoms): 1,850 to 2,009 s each on 32 vCPUs (AMD EPYC).", "r²SCAN relaxation of a doped cell in VASP, 2 runs (28 atoms): 1,302 to 1,324 s each on 16 vCPUs (Intel Xeon).", "r²SCAN bands of the doped cell in VASP (28 atoms): 1,082 s on 32 vCPUs (Intel Xeon).", "r²SCAN stress of the doped cell in VASP (28 atoms): 720 s on 32 vCPUs (Intel Xeon).", "r²SCAN stress of the undoped cell in VASP (28 atoms): 260 s on 16 vCPUs (Intel Xeon).", "r²SCAN bands of the undoped cell in VASP (28 atoms): 406 s on 16 vCPUs (AMD EPYC).", "r²SCAN bands of the undoped cell with carriers in a uniform background in VASP (28 atoms): 432 s on 16 vCPUs (AMD EPYC).", "TASK bands of the doped cell in VASP (28 atoms): 1,307 s on 32 vCPUs (AMD EPYC).", "TASK bands of the undoped cell in VASP (28 atoms): 573 s on 16 vCPUs (Intel Xeon).", "TASK bands of the undoped cell with carriers in a uniform background in VASP (28 atoms): 384 s on 16 vCPUs (Intel Xeon).", "LAK bands of the doped cell in VASP (28 atoms): 932 s on 32 vCPUs (AMD EPYC).", "LAK bands of the undoped cell in VASP (28 atoms): 308 s on 16 vCPUs (Intel Xeon).", "LAK bands of the undoped cell with carriers in a uniform background in VASP (28 atoms): 329 s on 16 vCPUs (AMD EPYC).", "HSE06 bands of the doped cell in VASP (28 atoms): 3,742 s on 32 vCPUs (Intel Xeon).", "HSE06 bands of the undoped cell in VASP (28 atoms): 2,607 s on 32 vCPUs (AMD EPYC).", "HSE06 bands of the undoped cell with carriers in a uniform background in VASP (28 atoms): 3,022 s on 32 vCPUs (AMD EPYC)."]}